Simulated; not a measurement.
{"material": "amorphous SiO₂/largely crystalline HfO₂ with an oxide layer of 75% Ce and 25% Ac", "family": "dipole layers between amorphous silica and largely crystalline hafnia", "design": {"dopant": "Ac", "codopant": "Ce", "share": 75}, "added_cations_1e14_per_cm2": {"Ac": 1.81, "Ce": 5.44}, "method": "Learned potentials made this structure. NEP89 quenched the two films, and PET-MAD relaxed them, and then, with every mass set to 25 u, melted the middle of the stack at 5000 K, held it at 3200 K for 4.5 ps, cooled it to 1400 K in 9 ps and then to 100 K, and relaxed it. r²SCAN at 500 eV (PAW, Γ point, dipole correction) then relaxed it for up to 12 steps, towards 0.12 eV/Å. Atoms tagged 0 stayed where the potentials put them, and those tagged 2 moved as one body. The undoped stacks' and crystalline oxides' values were calculated beforehand in the DFT code, with the same PAW files. A threshold shift is the vacuum step of a blank, which is the same stack with a layer of HfO₂, less this stack's.", "check_against_measurements": "This method missed its check: for six elements, differences between mean shifts were 0.32 V off, where 0.25 was allowed and predicting no change gives 0.44. That supports a large change's direction, and not its size. The other quantities are unchecked. No measured shift was compared for Ac. No measured shift was compared for Ce.", "limits": "There is no silicon channel, gate metal or fixed charge, and the layer was put at the interface by hand. The potentials have no explicit long-range electrostatics. PET-MAD's energies favour large dipoles more than r²SCAN's do, so it probably exaggerates differences between layers. The slab's free faces can set its gap. The melt's height is fixed by an assumed volume for each oxide, which the added thickness mostly repeats.", "note": "This is one small glass. Its step scatters from glass to glass by 0.6 to 1.2 V, depending on the layer, so only the mean of many is a prediction. A state's shares are as the DFT code divides it among the atoms, and another division would give other shares.", "zero_of_the_shifts": "The blank only adds HfO₂ to HfO₂, which should shift nothing, yet its vacuum step lies 0.26 ± 0.05 V from that of the stack with no layer, for an unknown cause. So the zero of these shifts is unsure by about that much, and those from the blank were mostly more negative than the measured ones.", "threshold_shift_of_all_cells_V": {"mean": -0.595, "standard_error": 0.069, "cells": 121, "mean_from_the_stack_with_no_layer": -0.328}, "r2SCAN": {"vacuum_step_hafnia_less_silica_eV": 0.066, "slab_gap_eV": 1.212, "highest_filled_state_shares": {"O": 0.94, "Si": 0.02, "Hf": 0.01, "Ce": 0.01, "Ac": 0.02}, "lowest_empty_state_shares": {"O": 0.04, "Si": 0.0, "Hf": 0.0, "Ce": 0.96, "Ac": 0.0}, "threshold_shift_V": -1.591, "largest_force_left_eV_per_angstrom": 0.1, "dopants": {"Ac": {"effective_coordination_number": 4.96, "oxygen_bond_angstrom": 2.497, "share_of_its_oxygens_on_Si": 1.0, "share_of_its_oxygens_on_Hf": 0.0}, "Ce": {"effective_coordination_number": 5.52, "oxygen_bond_angstrom": 2.275, "share_of_its_oxygens_on_Si": 0.37, "share_of_its_oxygens_on_Hf": 0.7}}, "Si_O_Si_bridges": 39, "oxygens_on_one_Si": 17, "O_O_bonds": 0}, "structure_from_the_learned_potentials": {"cell_angstrom": [10.5, 10.5, 30.0], "elements": "O Si Si O O O Si O O O O Si O Si Si O Si Si O O O Si Si O O O O O O O O O Si O O O Si Si O O O Si O O O O Si O Si O Si O O O O Si O O Si Si O O Si Si O O Si O Si O O O Hf O O Hf O O Hf O O O Hf Hf Hf O O Hf O O Hf O O Hf O O O Hf O O O O O O Hf Hf O O O O O O O O O O O Hf Hf O O O O O O Hf Hf O O Hf O O Hf Hf Hf O O O O Hf O Hf Hf Hf O Ce O O O O Ce O O O O O Ce Ce O O Ce Ac Ce O O O Ac", "tags": "11011110011110101111101110110111100101000000001100000110011111001001000012212211222112212211122211111112211121121222122111212212221122222111122111111111111111111111111", "positions_angstrom": [[1.641, 2.634, 9.74], [1.493, 7.887, 9.504], [0.545, 3.571, 9.004], [8.909, 7.893, 15.181], [10.175, 4.312, 10.169], [4.715, 3.889, 13.684], [3.353, 7.072, 14.669], [4.433, 6.752, 5.417], [5.133, 9.379, 5.912], [10.412, 0.21, 10.631], [4.85, 5.486, 9.676], [8.81, 5.088, 10.648], [2.089, 0.822, 15.359], [8.955, 9.348, 7.053], [2.227, 9.746, 15.664], [5.259, 4.156, 5.472], [7.502, 7.279, 15.696], [6.83, 9.257, 11.246], [6.458, 2.779, 12.207], [5.76, 1.552, 10.151], [8.098, 9.343, 10.227], [8.358, 6.497, 8.307], [0.398, 0.614, 12.131], [2.666, 5.691, 18.694], [3.788, 2.762, 11.45], [4.256, 7.725, 7.854], [8.894, 6.513, 9.81], [7.792, 6.936, 17.268], [6.817, 6.023, 8.23], [4.444, 6.892, 13.538], [6.788, 8.128, 12.342], [6.982, 0.204, 12.071], [4.961, 0.286, 9.588], [9.848, 2.943, 8.029], [9.446, 10.3, 8.267], [10.141, 1.847, 12.883], [4.066, 5.213, 5.851], [2.695, 1.817, 10.705], [5.896, 3.523, 7.883], [5.955, 1.586, 5.957], [10.474, 4.151, 5.74], [6.244, 3.152, 6.337], [1.408, 8.662, 8.09], [2.59, 8.597, 5.849], [10.284, 9.016, 6.128], [8.441, 7.936, 7.627], [6.968, 1.613, 11.205], [8.289, 1.515, 10.249], [6.064, 0.06, 6.571], [7.864, 3.404, 6.15], [1.165, 8.214, 6.557], [2.559, 4.74, 5.403], [1.379, 4.453, 7.906], [5.432, 9.43, 10.372], [1.941, 1.03, 11.881], [1.242, 4.994, 6.354], [0.971, 6.608, 6.386], [2.51, 6.655, 9.449], [4.812, 2.609, 12.769], [9.046, 0.111, 9.817], [3.397, 0.66, 9.754], [7.324, 4.406, 10.085], [9.262, 3.897, 6.815], [3.867, 6.323, 8.644], [0.217, 9.914, 13.187], [5.434, 0.229, 8.071], [4.122, 8.143, 6.256], [0.756, 8.082, 10.819], [6.134, 4.733, 8.944], [9.126, 5.378, 7.457], [7.634, 10.082, 6.414], [3.843, 5.244, 7.45], [1.116, 4.505, 17.893], [5.487, 7.729, 22.78], [5.486, 10.452, 22.587], [9.377, 9.57, 20.634], [8.987, 7.728, 22.779], [7.239, 5.242, 24.542], [8.954, 5.07, 20.42], [0.292, 2.855, 16.956], [8.989, 10.452, 22.587], [0.236, 2.802, 24.592], [8.987, 3.949, 24.168], [10.347, 1.675, 18.567], [7.396, 0.702, 16.864], [3.736, 5.243, 24.542], [8.985, 2.478, 22.779], [4.48, 4.86, 17.531], [3.736, 8.051, 24.594], [7.236, 2.801, 24.597], [5.602, 0.023, 20.39], [2.96, 8.866, 19.936], [0.11, 1.042, 20.89], [8.988, 9.198, 24.17], [0.237, 8.051, 24.593], [0.238, 10.493, 24.544], [7.331, 5.779, 15.036], [1.8, 7.146, 20.303], [8.269, 2.03, 18.31], [7.23, 6.548, 20.776], [9.108, 7.842, 19.405], [6.985, 1.411, 20.86], [7.682, 0.132, 14.938], [0.236, 5.243, 24.542], [1.988, 3.948, 24.168], [7.074, 7.912, 18.997], [7.3, 9.295, 20.565], [7.699, 9.49, 17.756], [7.237, 10.491, 24.544], [1.281, 7.717, 18.398], [4.9, 3.939, 19.449], [8.989, 5.202, 22.584], [5.435, 6.443, 18.655], [1.988, 10.451, 22.587], [5.488, 5.203, 22.586], [5.488, 2.478, 22.781], [6.031, 3.677, 17.156], [5.488, 3.949, 24.169], [7.236, 6.614, 23.068], [9.634, 0.489, 16.787], [2.923, 9.843, 17.182], [7.943, 4.658, 18.728], [1.988, 2.477, 22.779], [5.568, 1.25, 18.696], [3.737, 2.802, 24.595], [3.737, 1.362, 23.07], [5.472, 5.471, 20.548], [7.238, 8.05, 24.596], [1.986, 5.202, 22.585], [1.987, 9.198, 24.169], [0.146, 6.187, 20.922], [5.336, 9.04, 18.933], [0.236, 6.613, 23.068], [5.488, 9.199, 24.17], [0.236, 1.363, 23.069], [1.986, 7.729, 22.777], [3.737, 10.492, 24.545], [3.75, 0.859, 20.938], [8.369, 2.606, 15.538], [1.928, 0.038, 20.436], [7.222, 4.02, 20.95], [7.236, 1.363, 23.07], [3.736, 6.614, 23.068], [6.732, 2.875, 19.358], [3.754, 6.492, 20.977], [9.969, 8.364, 17.399], [1.921, 1.348, 18.798], [10.294, 5.604, 17.0], [10.445, 3.792, 19.43], [2.972, 3.595, 17.126], [8.332, 4.347, 16.638], [3.354, 8.785, 14.924], [6.207, 8.202, 15.486], [1.852, 6.686, 14.268], [10.28, 10.141, 18.934], [4.71, 1.113, 13.357], [3.682, 1.495, 17.261], [10.133, 1.293, 14.975], [0.82, 8.975, 15.695], [3.848, 6.399, 16.156], [3.684, 7.99, 17.998], [6.206, 5.571, 12.904], [5.812, 9.957, 14.249], [0.65, 8.801, 21.009], [8.733, 5.437, 12.184], [5.41, 0.612, 16.153], [10.426, 7.562, 13.353]]}, "structure_after_r2SCAN": {"cell_angstrom": [10.5, 10.5, 30.0], "elements": "O Si Si O O O Si O O O O Si O Si Si O Si Si O O O Si Si O O O O O O O O O Si O O O Si Si O O O Si O O O O Si O Si O Si O O O O Si O O Si Si O O Si Si O O Si O Si O O O Hf O O Hf O O Hf O O O Hf Hf Hf O O Hf O O Hf O O Hf O O O Hf O O O O O O Hf Hf O O O O O O O O O O O Hf Hf O O O O O O Hf Hf O O Hf O O Hf Hf Hf O O O O Hf O Hf Hf Hf O Ce O O O O Ce O O O O O Ce Ce O O Ce Ac Ce O O O Ac", "tags": "11011110011110101111101110110111100101000000001100000110011111001001000012212211222112212211122211111112211121121222122111212212221122222111122111111111111111111111111", "positions_angstrom": [[1.593, 2.577, 9.703], [1.481, 7.901, 9.516], [0.545, 3.571, 9.004], [8.587, 7.794, 15.16], [10.165, 4.304, 10.165], [4.561, 3.834, 13.635], [3.098, 7.006, 14.529], [4.433, 6.752, 5.417], [5.133, 9.379, 5.912], [10.304, 0.209, 10.646], [4.851, 5.488, 9.676], [8.793, 5.068, 10.647], [1.735, 0.704, 15.287], [8.955, 9.348, 7.053], [1.877, 9.619, 15.561], [5.259, 4.156, 5.472], [7.178, 7.134, 15.606], [6.75, 9.227, 11.181], [6.344, 2.735, 12.187], [5.651, 1.528, 10.141], [8.005, 9.334, 10.148], [8.358, 6.497, 8.307], [0.283, 0.624, 12.141], [2.222, 5.59, 18.538], [3.687, 2.736, 11.383], [4.256, 7.725, 7.854], [8.887, 6.493, 9.808], [7.363, 6.795, 17.188], [6.817, 6.023, 8.23], [4.228, 6.917, 13.416], [6.702, 8.061, 12.234], [6.878, 0.153, 12.024], [4.879, 0.258, 9.564], [9.848, 2.943, 8.029], [9.446, 10.3, 8.267], [10.02, 1.882, 12.846], [4.066, 5.213, 5.851], [2.608, 1.751, 10.69], [5.896, 3.523, 7.883], [5.955, 1.586, 5.957], [10.474, 4.151, 5.74], [6.244, 3.152, 6.337], [1.408, 8.662, 8.09], [2.59, 8.597, 5.849], [10.284, 9.016, 6.128], [8.441, 7.936, 7.627], [6.865, 1.575, 11.188], [8.174, 1.497, 10.208], [6.064, 0.06, 6.571], [7.864, 3.404, 6.15], [1.165, 8.214, 6.557], [2.559, 4.74, 5.403], [1.379, 4.453, 7.906], [5.335, 9.391, 10.333], [1.84, 0.984, 11.871], [1.242, 4.994, 6.354], [0.971, 6.608, 6.386], [2.525, 6.685, 9.462], [4.684, 2.561, 12.72], [8.968, 0.11, 9.796], [3.307, 0.592, 9.727], [7.303, 4.393, 10.088], [9.262, 3.897, 6.815], [3.867, 6.323, 8.644], [0.017, 9.941, 13.197], [5.434, 0.229, 8.071], [4.122, 8.143, 6.256], [0.694, 8.086, 10.803], [6.134, 4.733, 8.944], [9.126, 5.378, 7.457], [7.634, 10.082, 6.414], [3.843, 5.244, 7.45], [0.684, 4.358, 17.8], [4.971, 7.62, 22.682], [4.97, 10.343, 22.488], [8.859, 9.445, 20.558], [8.47, 7.619, 22.68], [6.722, 5.133, 24.443], [8.436, 5.012, 20.327], [-0.151, 2.73, 16.843], [8.473, 10.343, 22.488], [-0.28, 2.693, 24.493], [8.471, 3.84, 24.07], [9.879, 1.56, 18.487], [6.995, 0.605, 16.702], [3.22, 5.134, 24.443], [8.469, 2.369, 22.68], [4.065, 4.746, 17.384], [3.22, 7.942, 24.495], [6.72, 2.692, 24.498], [5.082, -0.091, 20.298], [2.506, 8.774, 19.907], [-0.384, 0.947, 20.78], [8.472, 9.09, 24.072], [-0.279, 7.942, 24.494], [-0.278, 10.384, 24.445], [7.07, 5.643, 14.93], [1.306, 7.058, 20.278], [7.804, 1.895, 18.219], [6.72, 6.442, 20.675], [8.604, 7.711, 19.33], [6.462, 1.296, 20.761], [7.325, -0.039, 14.816], [-0.28, 5.134, 24.443], [1.471, 3.84, 24.069], [6.589, 7.822, 18.866], [6.782, 9.191, 20.444], [7.25, 9.383, 17.631], [6.72, 10.382, 24.445], [0.836, 7.642, 18.375], [4.446, 3.839, 19.308], [8.472, 5.093, 22.485], [4.96, 6.341, 18.548], [1.472, 10.342, 22.488], [4.971, 5.094, 22.487], [4.971, 2.369, 22.682], [5.597, 3.569, 17.011], [4.971, 3.84, 24.07], [6.72, 6.505, 22.969], [9.258, 0.336, 16.691], [2.565, 9.71, 17.075], [7.457, 4.534, 18.641], [1.471, 2.368, 22.68], [5.046, 1.155, 18.607], [3.221, 2.693, 24.496], [3.22, 1.253, 22.971], [4.973, 5.356, 20.447], [6.721, 7.941, 24.497], [1.47, 5.093, 22.486], [1.471, 9.089, 24.07], [-0.353, 6.08, 20.824], [4.833, 8.94, 18.807], [-0.28, 6.504, 22.969], [4.972, 9.09, 24.072], [-0.281, 1.254, 22.97], [1.47, 7.62, 22.678], [3.221, 10.384, 24.446], [3.242, 0.777, 20.834], [7.921, 2.405, 15.52], [1.437, -0.072, 20.358], [6.724, 3.914, 20.854], [6.72, 1.254, 22.971], [3.22, 6.505, 22.969], [6.259, 2.754, 19.27], [3.257, 6.382, 20.867], [9.532, 8.292, 17.315], [1.448, 1.192, 18.662], [9.883, 5.477, 16.927], [9.962, 3.675, 19.302], [2.567, 3.462, 17.013], [7.926, 4.212, 16.572], [3.02, 8.72, 14.776], [5.891, 8.05, 15.337], [1.636, 6.536, 14.099], [9.749, 10.024, 18.867], [4.53, 1.044, 13.232], [3.276, 1.36, 17.152], [9.758, 1.197, 14.893], [0.517, 8.781, 15.632], [3.525, 6.353, 16.041], [3.183, 7.825, 17.963], [6.0, 5.554, 12.734], [5.458, 9.776, 14.108], [0.147, 8.703, 20.924], [8.681, 5.427, 12.176], [5.031, 0.488, 16.026], [10.189, 7.498, 13.299]]}, "run_times": ["melt and quench of 2 cells with the learned potential PET-MAD, 64 runs (167 atoms): 2,176 to 5,663 s each on 4 vCPUs (AMD EPYC, Intel Xeon).", "r²SCAN relaxation, 126 runs (167 atoms): 623 to 8,731 s each on 16 vCPUs (AMD EPYC, Intel Xeon).", "HSE06 single point, 4 runs (167 atoms): 1,169 to 1,828 s each on 16 vCPUs (AMD EPYC, Intel Xeon).", "r²SCAN relaxation, with no result as it passed its time limit: 21,604 s on 16 vCPUs (Intel Xeon)."]}